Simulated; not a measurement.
{"formula": "YCo2RuC", "space_group": "P4/mmm", "property": "plasma frequency and Fermi velocity", "method": {"name": "r²SCAN", "program": "The DFT code and BoltzTraP2 26.3.1", "known_error": "In our tests on 28 metals, its plasma frequencies missed the measured ones by 13% in the median and were mostly too high, most of all in the magnets Fe and FeSn, at 1.7 and 2.6 times the measured."}, "notes": ["BoltzTraP2 interpolated the bands from 400 irreducible k-points. The sums over the Fermi surface are at 300 K, without spin–orbit coupling. The plasma frequency is Drude's, unscreened. All electrons are taken to have one mean free path λ, which isn't calculated. Correlations that make electrons heavier are left out.", "These are the figures of the magnetic order that is given, and can change much with that order.", "The remaining notes are on the crystal's structure and ground state.", "r²SCAN puts the magnetic metals Cr, Fe and Co too low in energy beside many of their compounds, so one that has been made can seem unstable, most of all where that element is among its competing phases.", "r²SCAN can give a metal moments that are too large, or that the real one lacks, and can choose the wrong order."], "values": {"plasma_frequency_eV": 2.95, "rms_fermi_velocity_1e5_m_per_s": 3.09, "resistivity_times_mean_free_path_1e-16_ohm_m2": 19.5, "lowest_plasma_frequency_eV": 2.71, "highest_plasma_frequency_eV": 3.06, "resistivity_times_mean_free_path_along_best_axis_1e-16_ohm_m2": 17.5, "resistivity_times_mean_free_path_along_worst_axis_1e-16_ohm_m2": 25.6}, "structure": {"cell": {"a": 3.961, "c": 4.095}, "sites": [["Y", "1a", 0, 0, 0], ["Co", "2e", 0, 0.5, 0.5], ["Ru", "1c", 0.5, 0.5, 0], ["C", "1d", 0.5, 0.5, 0.5]], "relaxed_in": "r²SCAN", "starting_structure": "a calculated one from the Alexandria database"}, "ground_state": {"method": "r²SCAN", "program": "dft", "energy_above_hull_meV_per_atom": 146, "magnetic_order": "antiferromagnetic"}, "notes_on_the_results": {"notes": ["The plasma frequency is 3.06 eV in the ab plane and 2.71 along c, with a root mean square of 2.95. On their own k-mesh, these sums have 0.45 states per eV and atom at the Fermi level.", "The resistivity times λ is 17.5 × 10⁻¹⁶ Ω m² in the ab plane and 25.6 along c, with a harmonic mean of 19.5."]}, "run_times": {"this_property": ["r²SCAN single point with band energies, 5 runs (10 atoms, 648 k-points, spin-polarised): from 16 s (bands at 72 k-points) to 43 s (bands at 320 k-points) on 16 vCPUs, summing to 2.1 min.", "BoltzTraP2, band interpolation and Boltzmann transport, 3 runs (10 atoms, 12 bands): from 5 s (72 irreducible k-points) to 6 s (400 irreducible k-points) on 4 vCPUs (AMD EPYC), summing to 17 s.", "Together these used 35 vCPU-minutes."]}}